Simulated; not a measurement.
{"formula": "Cs3TlCd2Br8", "space_group": "P-3m1", "property": "Bader charges", "method": {"name": "r²SCAN+rVV10, with Bader's analysis of the density", "program": "our DFT code", "known_error": "In our tests on over 100 crystals, our DFT code's and VASP's mean charges of an element differed by 0.01 e in the median, and by about 0.3 e at most, in perchlorates, where our DFT code's match a calculation with all the electrons."}, "notes": ["A Bader charge is not an oxidation state: in a salt it's usually smaller, and in an alloy it also counts how the atoms share the space.", "Our own script averages the atoms' charges, and gives any maximum of the density on a bond between two like atoms of a non-metal or metalloid to those atoms.", "The values leave out spin–orbit coupling.", "The remaining notes are on the crystal's structure and ground state.", "Without spin–orbit coupling, the gap in r²SCAN+rVV10 of a halide of Tl or Pb is typically about 10% too narrow.", "With spin–orbit coupling a gap in r²SCAN+rVV10 is usually too narrow, so it needn't be nearer the real one than the gap without."], "values": {"mean_charges_e": {"Cs": 0.88, "Tl": 0.66, "Cd": 1.01, "Br": -0.66}, "mean_basin_volumes_Å3": {"Cs": 43.3, "Tl": 29.4, "Cd": 21.4, "Br": 44.8}}, "structure": {"cell": {"a": 7.947, "c": 10.333}, "sites": [["Cs", "1a", 0, 0, 0], ["Cs", "2d", "1/3", "2/3", 0.4003], ["Tl", "1b", 0, 0, 0.5], ["Cd", "2d", "1/3", "2/3", 0.824], ["Br", "2d", "1/3", "2/3", 0.068], ["Br", "6i", 0.1664, 0.8336, 0.7036]], "relaxed_in": "r²SCAN+rVV10", "starting_structure": "a calculated one from the Alexandria database"}, "ground_state": {"method": "r²SCAN+rVV10", "program": "our DFT code", "energy_above_hull_meV_per_atom": 76, "magnetic_order": "none"}, "run_times": {"this_property": ["Our DFT code, r²SCAN+rVV10 single point with Bader charges (14 atoms, 100 k-points): 69 s on 4 vCPUs (Intel Xeon)."]}}